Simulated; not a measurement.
{"material": "amorphous SiO₂/largely crystalline HfO₂ with an oxide layer of 75% Dy and 25% Y", "family": "dipole layers between amorphous silica and largely crystalline hafnia", "design": {"dopant": "Y", "codopant": "Dy", "share": 75}, "added_cations_1e14_per_cm2": {"Dy": 5.44, "Y": 1.81}, "method": "Learned potentials made this structure. NEP89 quenched the two films, and PET-MAD relaxed them, and then, with every mass set to 25 u, melted the middle of the stack at 5000 K, held it at 3200 K for 4.5 ps, cooled it to 1400 K in 9 ps and then to 100 K, and relaxed it. r²SCAN in our DFT code at 500 eV (PAW, Γ point, dipole correction) then relaxed it for up to 12 steps, towards 0.12 eV/Å. Atoms tagged 0 stayed where the potentials put them, and those tagged 2 moved as one body. The undoped stacks' and crystalline oxides' values were calculated beforehand in our DFT code, with the same PAW files. A threshold shift is the vacuum step of a blank, which is the same stack with a layer of HfO₂, less this stack's. The learned potential is poor for open 4f shells, so it melted Y in place of Dy, and only the DFT relaxation tells the two apart. There Dy is trivalent, with its 4f electrons held in the core, so their levels are left out of the gap.", "check_against_measurements": "This method missed its check: for six elements, differences between mean shifts were 0.32 V off, where 0.25 was allowed and predicting no change gives 0.44. That supports a large change's direction, and not its size. The other quantities are unchecked. Measured with Dy alone, in other stacks: about −0.25 V from a 1 nm cap, of which an unknown share reached the interface (Van Elshocht et al., Journal of Vacuum Science and Technology B 27, 209, 2009). Measured with Y alone, in other stacks: −0.14 V for 0.1 nm of its oxide, and −0.22 V for 0.7 nm (Zheng et al., IEEE Transactions on Electron Devices, 2022).", "limits": "There is no silicon channel, gate metal or fixed charge, and the layer was put at the interface by hand. The potentials have no explicit long-range electrostatics. PET-MAD's energies favour large dipoles more than r²SCAN's do, so it probably exaggerates differences between layers. The slab's free faces can set its gap. The melt's height is fixed by an assumed volume for each oxide, which the added thickness mostly repeats.", "note": "This is one small glass. Its step scatters from glass to glass by 0.6 to 1.2 V, depending on the layer, so only the mean of many is a prediction. A state's shares are as our DFT code divides it among the atoms, and another division would give other shares.", "caution": "Some of these results are doubtful; see the notes after them.", "zero_of_the_shifts": "The blank only adds HfO₂ to HfO₂, which should shift nothing, yet its vacuum step lies 0.26 ± 0.05 V from that of the stack with no layer, for an unknown cause. So the zero of these shifts is unsure by about that much, and those from the blank were mostly more negative than the measured ones.", "threshold_shift_of_all_cells_V": {"mean": -0.321, "standard_error": 0.068, "cells": 128, "mean_from_the_stack_with_no_layer": -0.056}, "r2SCAN": {"vacuum_step_hafnia_less_silica_eV": -1.381, "slab_gap_eV": 4.139, "highest_filled_state_shares": {"Si": 0.0, "O": 0.95, "Hf": 0.04, "Dy": 0.01, "Y": 0.0}, "lowest_empty_state_shares": {"Si": 0.0, "O": 0.4, "Hf": 0.6, "Dy": 0.0, "Y": 0.0}, "threshold_shift_V": -0.451, "largest_force_left_eV_per_angstrom": 0.079, "dopants": {"Dy": {"effective_coordination_number": 5.75, "oxygen_bond_angstrom": 2.29, "share_of_its_oxygens_on_Si": 0.46, "share_of_its_oxygens_on_Hf": 0.71}, "Y": {"effective_coordination_number": 5.82, "oxygen_bond_angstrom": 2.289, "share_of_its_oxygens_on_Si": 0.36, "share_of_its_oxygens_on_Hf": 0.64}}, "Si_O_Si_bridges": 40, "oxygens_on_one_Si": 16, "O_O_bonds": 0}, "structure_from_the_learned_potentials": {"cell_angstrom": [10.5, 10.5, 29.0], "elements": "Si O O O O Si O Si O O O O O O O O Si O O O O Si Si O Si Si Si Si O O O O O O O O O Si O O O Si Si O O O Si O Si Si Si Si O O Si O O O O O O O Si Si O O Si Si O Si O O Hf O O O Hf O O Hf O Hf Hf Hf O O O Hf Hf Hf O O O O O O O O O O O Hf O Hf Hf O O O Hf Hf O Hf O Hf O O O O O Hf Hf O O O O O Hf O O O O Hf Hf O Hf O O O O O O O Hf Hf Dy O Y O O O O Dy O O O O O Dy O Y Dy O Dy Dy", "tags": "11111001100110100000000001110111011111111100100110011011011010110000000121211111112121121212121212212222112111111121222221222111221221112222122211111111111111111111", "positions_angstrom": [[1.685, 9.782, 11.391], [6.72, 5.589, 9.279], [8.068, 2.408, 13.752], [2.475, 8.439, 11.749], [0.174, 9.564, 11.972], [8.188, 0.898, 6.714], [1.486, 5.811, 5.065], [4.077, 0.585, 11.982], [8.447, 10.451, 12.905], [5.612, 6.841, 7.062], [10.018, 4.666, 8.324], [8.354, 3.546, 9.865], [0.541, 2.924, 15.744], [2.063, 1.444, 7.685], [8.703, 9.226, 10.334], [3.98, 1.221, 5.736], [5.26, 0.381, 6.307], [0.76, 6.857, 7.38], [5.217, 0.581, 7.908], [10.128, 4.132, 5.818], [8.543, 2.496, 7.041], [6.962, 6.324, 7.86], [1.515, 7.2, 5.974], [6.756, 0.891, 5.902], [4.861, 9.972, 9.016], [1.657, 4.798, 11.007], [9.754, 2.783, 10.263], [9.129, 1.469, 12.978], [9.312, 0.175, 5.74], [2.33, 3.124, 13.935], [5.862, 3.873, 10.879], [1.432, 5.709, 12.327], [3.102, 7.544, 6.188], [8.607, 7.968, 12.71], [4.272, 0.119, 10.391], [2.44, 0.515, 12.149], [6.25, 9.355, 9.59], [7.1, 2.353, 15.081], [1.516, 10.278, 9.84], [10.417, 1.806, 9.135], [7.876, 5.319, 11.785], [4.479, 3.708, 11.699], [1.259, 4.335, 5.778], [4.125, 8.691, 8.323], [1.516, 5.729, 9.673], [7.865, 5.227, 6.995], [2.407, 1.551, 6.055], [10.374, 6.231, 16.485], [10.403, 7.775, 15.859], [0.943, 5.465, 8.202], [9.067, 4.085, 7.073], [7.733, 9.162, 9.03], [4.814, 10.362, 13.216], [0.387, 9.993, 7.604], [9.104, 9.27, 11.899], [5.99, 3.532, 14.824], [1.448, 0.438, 5.359], [9.239, 1.8, 11.426], [3.106, 4.09, 10.918], [7.754, 7.709, 8.293], [0.361, 3.78, 10.944], [8.077, 10.421, 8.059], [7.245, 4.599, 10.456], [1.308, 2.013, 14.597], [0.643, 8.482, 5.422], [5.111, 9.277, 5.983], [0.287, 9.986, 5.981], [4.492, 8.036, 6.866], [2.027, 2.975, 5.321], [0.948, 0.635, 8.605], [1.867, 4.512, 7.282], [0.987, 8.375, 16.965], [8.361, 9.602, 22.396], [6.265, 3.996, 18.952], [4.48, 9.596, 23.882], [6.192, 1.212, 18.643], [10.138, 0.816, 19.737], [3.59, 0.367, 17.955], [3.539, 7.796, 17.991], [10.165, 4.349, 19.756], [8.741, 4.455, 18.167], [4.438, 7.818, 19.842], [0.527, 0.841, 23.493], [2.011, 9.562, 18.278], [7.246, 0.854, 22.113], [8.602, 5.989, 20.326], [8.31, 7.686, 18.391], [5.778, 0.848, 23.507], [7.268, 5.914, 18.583], [3.118, 6.087, 22.402], [3.21, 9.562, 20.203], [1.672, 9.589, 23.921], [5.759, 6.32, 19.804], [4.481, 6.09, 23.884], [3.272, 6.123, 20.316], [1.673, 6.086, 23.921], [0.675, 2.615, 19.944], [6.926, 6.102, 23.935], [1.676, 2.587, 23.92], [0.54, 6.273, 19.524], [4.531, 4.346, 21.919], [0.529, 7.839, 23.498], [4.527, 0.844, 21.921], [0.528, 4.339, 23.497], [9.722, 4.294, 16.291], [1.007, 0.746, 18.179], [4.484, 2.598, 23.876], [3.824, 2.547, 16.228], [3.868, 3.946, 14.894], [9.706, 7.803, 19.855], [0.697, 4.206, 17.885], [4.606, 0.628, 19.691], [3.352, 4.532, 18.167], [7.616, 2.565, 18.437], [9.774, 0.853, 21.909], [8.618, 2.664, 20.198], [9.778, 7.847, 21.914], [4.531, 7.838, 21.924], [9.731, 9.602, 23.867], [5.777, 4.349, 23.509], [8.364, 6.102, 22.402], [9.014, 8.59, 15.699], [7.249, 7.85, 22.116], [6.927, 2.6, 23.929], [6.923, 9.6, 23.926], [0.596, 9.311, 19.697], [4.481, 4.486, 19.754], [8.63, 9.636, 20.265], [2.0, 0.839, 22.105], [9.732, 6.097, 23.875], [3.72, 2.526, 20.046], [8.362, 2.603, 22.398], [3.117, 9.59, 22.404], [0.574, 7.485, 14.371], [4.882, 7.427, 16.134], [6.217, 6.14, 16.948], [9.775, 4.35, 21.913], [2.004, 7.837, 22.112], [7.248, 4.356, 22.118], [2.0, 4.338, 22.107], [8.821, 0.906, 18.224], [9.734, 2.598, 23.869], [5.78, 7.846, 23.511], [3.116, 2.59, 22.399], [2.639, 7.403, 13.608], [0.075, 1.53, 13.633], [7.376, 9.704, 18.213], [6.022, 7.26, 14.388], [8.885, 5.108, 14.55], [6.548, 0.869, 15.295], [5.99, 9.091, 16.457], [6.76, 5.34, 13.747], [3.543, 8.624, 15.166], [3.445, 5.844, 15.457], [4.467, 2.163, 12.114], [5.736, 9.345, 19.621], [4.607, 4.712, 12.993], [4.191, 0.274, 15.443], [8.015, 2.898, 16.348], [7.25, 9.152, 14.53], [9.846, 6.159, 12.932], [2.076, 0.77, 15.233], [1.874, 6.104, 17.778], [2.258, 2.546, 17.886]]}, "structure_after_r2SCAN": {"cell_angstrom": [10.5, 10.5, 29.0], "elements": "Si O O O O Si O Si O O O O O O O O Si O O O O Si Si O Si Si Si Si O O O O O O O O O Si O O O Si Si O O O Si O Si Si Si Si O O Si O O O O O O O Si Si O O Si Si O Si O O Hf O O O Hf O O Hf O Hf Hf Hf O O O Hf Hf Hf O O O O O O O O O O O Hf O Hf Hf O O O Hf Hf O Hf O Hf O O O O O Hf Hf O O O O O Hf O O O O Hf Hf O Hf O O O O O O O Hf Hf Dy O Y O O O O Dy O O O O O Dy O Y Dy O Dy Dy", "tags": "11111001100110100000000001110111011111111100100110011011011010110000000121211111112121121212121212212222112111111121222221222111221221112222122211111111111111111111", "positions_angstrom": [[1.642, 9.594, 11.329], [6.63, 5.558, 9.242], [7.697, 1.985, 13.451], [2.414, 8.212, 11.469], [0.164, 9.318, 11.977], [8.188, 0.898, 6.714], [1.486, 5.811, 5.065], [4.049, 0.387, 11.946], [8.311, 10.078, 12.698], [5.612, 6.841, 7.062], [10.018, 4.666, 8.324], [8.17, 3.431, 9.681], [0.308, 2.808, 15.426], [2.063, 1.444, 7.685], [8.822, 9.175, 10.192], [3.98, 1.221, 5.736], [5.26, 0.381, 6.307], [0.76, 6.857, 7.38], [5.217, 0.581, 7.908], [10.128, 4.132, 5.818], [8.543, 2.496, 7.041], [6.962, 6.324, 7.86], [1.515, 7.2, 5.974], [6.756, 0.891, 5.902], [4.861, 9.972, 9.016], [1.5, 4.527, 10.93], [9.534, 2.649, 10.139], [8.847, 1.142, 12.72], [9.312, 0.175, 5.74], [2.058, 2.805, 13.583], [5.566, 3.578, 10.457], [1.302, 5.386, 12.268], [3.102, 7.544, 6.188], [8.572, 7.539, 12.265], [4.187, 0.078, 10.342], [2.44, 0.208, 12.236], [6.266, 9.389, 9.609], [6.754, 2.061, 14.775], [1.458, 10.323, 9.881], [10.373, 1.796, 9.044], [7.485, 4.948, 11.74], [4.308, 3.444, 11.466], [1.259, 4.335, 5.778], [4.125, 8.691, 8.323], [1.487, 5.594, 9.694], [7.865, 5.227, 6.995], [2.407, 1.551, 6.055], [9.886, 5.933, 16.297], [9.891, 7.41, 15.507], [0.943, 5.465, 8.202], [9.067, 4.085, 7.073], [7.738, 9.16, 9.008], [4.872, 10.084, 13.065], [0.387, 9.993, 7.604], [9.115, 8.944, 11.755], [5.689, 3.26, 14.518], [1.448, 0.438, 5.359], [8.975, 1.575, 11.193], [2.842, 3.642, 10.763], [7.754, 7.709, 8.293], [0.05, 3.699, 10.912], [8.077, 10.421, 8.059], [6.977, 4.384, 10.309], [1.007, 1.797, 14.32], [0.643, 8.482, 5.422], [5.111, 9.277, 5.983], [0.287, 9.986, 5.981], [4.492, 8.036, 6.866], [2.027, 2.975, 5.321], [0.948, 0.635, 8.605], [1.867, 4.512, 7.282], [0.436, 8.114, 16.575], [7.637, 9.249, 21.987], [5.657, 3.682, 18.465], [3.756, 9.242, 23.473], [5.596, 0.9, 18.326], [9.533, 0.466, 19.379], [3.051, 0.051, 17.547], [2.971, 7.483, 17.592], [9.518, 3.968, 19.442], [8.18, 4.132, 17.816], [3.812, 7.509, 19.442], [-0.198, 0.488, 23.084], [1.405, 9.289, 17.868], [6.522, 0.5, 21.704], [7.863, 5.671, 19.915], [7.682, 7.364, 17.962], [5.054, 0.495, 23.098], [6.685, 5.571, 18.075], [2.394, 5.733, 21.993], [2.543, 9.241, 19.786], [0.948, 9.235, 23.511], [5.088, 6.019, 19.168], [3.757, 5.737, 23.475], [2.608, 5.774, 19.856], [0.949, 5.733, 23.512], [-0.048, 2.24, 19.758], [6.202, 5.749, 23.525], [0.952, 2.234, 23.511], [-0.134, 5.909, 19.293], [3.807, 3.993, 21.51], [-0.195, 7.486, 23.088], [3.803, 0.49, 21.512], [-0.196, 3.986, 23.087], [9.317, 3.996, 16.037], [0.476, 0.504, 17.895], [3.76, 2.245, 23.466], [3.559, 2.292, 15.869], [3.59, 3.674, 14.51], [9.03, 7.451, 19.457], [0.179, 3.837, 17.683], [3.986, 0.31, 19.322], [2.82, 4.226, 17.681], [7.024, 2.235, 18.029], [9.05, 0.5, 21.5], [7.895, 2.346, 19.816], [9.054, 7.494, 21.504], [3.807, 7.485, 21.515], [9.007, 9.249, 23.458], [5.053, 3.995, 23.1], [7.64, 5.749, 21.993], [8.498, 8.172, 15.254], [6.525, 7.497, 21.707], [6.202, 2.246, 23.52], [6.199, 9.247, 23.517], [-0.067, 8.947, 19.236], [3.877, 4.144, 19.298], [7.97, 9.277, 19.883], [1.276, 0.485, 21.696], [9.008, 5.744, 23.466], [3.104, 2.205, 19.588], [7.638, 2.25, 21.989], [2.393, 9.236, 21.994], [0.164, 7.039, 14.101], [4.384, 7.167, 15.764], [5.862, 5.751, 16.272], [9.051, 3.997, 21.504], [1.28, 7.484, 21.703], [6.524, 4.002, 21.709], [1.276, 3.985, 21.698], [8.245, 0.574, 17.855], [9.01, 2.245, 23.46], [5.055, 7.493, 23.102], [2.392, 2.237, 21.989], [2.238, 7.145, 13.342], [-0.219, 1.298, 13.39], [6.771, 9.411, 17.897], [5.519, 7.179, 14.011], [8.564, 4.782, 14.308], [6.167, 0.631, 15.186], [5.45, 8.847, 16.165], [6.428, 5.238, 13.752], [3.089, 8.428, 14.881], [3.15, 5.591, 14.981], [4.393, 1.974, 12.15], [5.098, 9.029, 19.285], [4.435, 4.526, 12.677], [3.841, 0.021, 15.324], [7.704, 2.581, 16.005], [6.702, 9.013, 14.179], [9.569, 5.654, 12.612], [1.672, 0.63, 15.188], [1.303, 5.799, 17.665], [1.781, 2.196, 17.292]]}, "notes_on_the_results": {"known_limit": "Where our DFT code holds a lanthanide's 4f shell in the core, it uses pslibrary's PAW files with an added f projector. That projector was set by agreement with VASP, so a repeat in VASP isn't wholly independent. "}, "run_times": ["melt and quench of 2 cells with the learned potential PET-MAD, 64 runs (164 atoms): 2,912 to 4,964 s each on 4 vCPUs (AMD EPYC, Intel Xeon).", "r²SCAN relaxation in our DFT code, 128 runs (164 atoms): 131 to 1,145 s each on 16 vCPUs (AMD EPYC, Intel Xeon).", "HSE06 single point in our DFT code, 4 runs (164 atoms): 548 to 1,209 s each on 16 vCPUs (AMD EPYC, Intel Xeon)."]}